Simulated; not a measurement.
{"formula": "Rb2SnBr2Cl4", "space_group": "I4/mmm", "property": "orbital make-up of the electronic states", "method": {"name": "r²SCAN+rVV10, with Löwdin's projections of the states", "program": "our DFT code", "known_error": "In our tests on 61 crystals, our DFT code and VASP agreed within 0.05 eV on a centre and 1 point on a share nine times in ten, but another choice of orbitals often changes a share by 10 to 60% of itself, and typically moves a centre by 0.1 eV, or by 0.3 for an early metal's d and 0.7 for a metal's p."}, "notes": ["Our DFT code projects the states on free atoms' orbitals, made orthogonal by Löwdin's method, and our own script averages over energy, so counts and shares are approximate.", "A shell's centre is the mean energy of the middle 80% of its filled states, over all its element's atoms, and its marks are the means around their 10% and 90% points. Its count includes its share of the bonds, so a formally empty shell has one too.", "Energies are from the valence-band top, and states are counted down to −17 eV. A shell may have gaps between its marks, so its centre is a mean and needn't be a level. Weight in a distant band can pull a mark far out, and the centre too.", "The shares of the highest filled and the lowest empty state are means over any states that are degenerate with them. Those within 0.3 eV can differ, since a flatter band nearby can outweigh that state.", "The rest of the states lies in shells that aren't named, such as most elements' outer s, or in no orbital, as between the atoms. Most metals' empty p shells aren't projected on, so their neighbours' counts and shares take in part of that weight.", "These states are calculated without spin–orbit coupling, which would split Br 4p, Rb 4p and Sn 5p.", "The remaining notes are on the crystal's structure and ground state.", "The gap of a halide in r²SCAN+rVV10 is typically 25 to 35% too narrow, by our tests."], "structure": {"cell": {"a": 7.228, "c": 10.226}, "sites": [["Rb", "4d", 0, 0.5, 0.25], ["Sn", "2a", 0, 0, 0], ["Br", "4e", 0, 0, 0.2538], ["Cl", "8h", 0.2399, 0.2399, 0]], "relaxed_in": "r²SCAN+rVV10", "starting_structure": "a calculated one from the Alexandria database"}, "values": {"filled_shells": {"Rb 4p": {"electrons_per_atom": 6.0, "centre_eV": -8.91, "lower_mark_eV": -8.9, "upper_mark_eV": -8.9}, "Sn 5s": {"electrons_per_atom": 1.1, "centre_eV": -7.69, "lower_mark_eV": -14.7, "upper_mark_eV": -6.2}, "Sn 5p": {"electrons_per_atom": 1.8, "centre_eV": null, "lower_mark_eV": null, "upper_mark_eV": -2.9}, "Br 4p": {"electrons_per_atom": 5.4, "centre_eV": -1.11, "lower_mark_eV": -3.1, "upper_mark_eV": -0.3}, "Cl 3p": {"electrons_per_atom": 5.5, "centre_eV": -1.63, "lower_mark_eV": -3.6, "upper_mark_eV": -0.6}}, "shares_within_0.3_eV_of_the_valence_band_top_percent": {"Br 4p": 60, "Cl 3p": 39, "the rest": 1}, "shares_within_0.3_eV_of_the_conduction_band_bottom_percent": {"Sn 5s": 41, "Cl 3p": 31, "Br 4p": 17, "the rest": 11}, "shares_of_the_highest_filled_state_percent": {"Br 4p": 60, "Cl 3p": 39}, "shares_of_the_lowest_empty_state_percent": {"Sn 5s": 41, "Cl 3p": 30, "Br 4p": 16, "the rest": 12}}, "ground_state": {"method": "r²SCAN+rVV10", "program": "our DFT code", "energy_above_hull_meV_per_atom": 5, "magnetic_order": "none"}, "notes_on_the_results": {"notes": ["Part of Sn 5p lies far down, among the s bands, which pull its lower mark down to −14.1 eV, and can pull its centre too, which comes out at −6.63 eV, so neither is given as a value.", "The highest energy at which Rb 4p holds most of the states is −8.83 eV, and the next band begins 2.15 eV above that."]}, "run_times": {"this_property": ["Our DFT code, r²SCAN+rVV10 single point with density of states (9 atoms, 5×5×5 k-mesh, 11×11×11 k-mesh for the density of states): 22 s on 16 vCPUs (Intel Xeon)."]}}